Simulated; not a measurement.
{"formula": "La2Mg4NiAu", "space_group": "Amm2", "property": "Mössbauer parameters", "of": {"nucleus": "197Au"}, "method": {"name": "r²SCAN", "program": "dft", "known_error": "Those of linear gold(I) were 11 to 38% too small, and those of square-planar gold(III) up to 1.9 mm/s off, most of all where the measured one is near zero."}, "notes": ["Spin–orbit coupling is left out, which can move the gradients at and beside Au. In our tests it moved some heavy elements' by next to nothing, and Bi's in Bi₂Se₃ by over half.", "The line was fitted to shifts from −1.47 to +2.45 mm/s, so one outside that range may be further off."], "values": {"sites": {"Au": {"isomer_shift_mm_per_s": null, "quadrupole_splitting_mm_per_s": 3.57, "Vzz_1e21_V_per_m2": 33.4, "asymmetry": 0.2, "Vzz_axis": "along c (towards a neighbouring La)"}}}, "structure": {"cell": {"a": 8.17, "b": 4.484, "c": 10.316}, "sites": [["La", "2a", 0, 0, 0], ["La", "2b", 0.5, 0, 0.1073], ["Mg", "4c", 0.187, 0, 0.7054], ["Mg", "4c", 0.2953, 0, 0.3927], ["Ni", "2a", 0, 0, 0.2627], ["Au", "2b", 0.5, 0, 0.8191]], "relaxed_in": "r²SCAN", "starting_structure": "a calculated one from the Open Quantum Materials Database"}, "ground_state": {"method": "r²SCAN", "program": "dft", "energy_above_hull_meV_per_atom": 5, "magnetic_order": "none"}, "notes_on_the_results": {"notes": ["The parameters are for atoms at rest. Velocities are for the γ ray of 77.3 keV. The splitting has the sign of eQVzz, for the ground level's tabulated quadrupole moment Q of +547 mb (Stone, IAEA, INDC(NDS)-0833, 2021).", "At Au the isomer shift comes out as +6.58 mm/s.", "By Löwdin's projections in the DFT code, Au's d orbitals hold 9.68 electrons, and dxy + dx²−y² − (dxz + dyz)/2 − dz² is +0.05, with z along the axis of Vzz. These counts move charge from anions to cations, so they compare only between sites with like neighbours, and to about 0.03 electron. A positive imbalance makes Vzz more positive, but uneven p orbitals, which aren't counted, often outweigh it.", "The isomer shift is against a source in Pt, from the density at the nucleus by a straight line that is fitted to the measured shifts of 12 sites. It misses those by nearly a fifth of their range, so the shift isn't given as a value."]}, "run_times": {"this_property": ["r²SCAN single point with electric field gradients (8 atoms, 2,160 k-points): 5.2 min on 4 vCPUs (Intel Xeon).", "r²SCAN single point with electric field gradients on a coarser k-mesh as a check (8 atoms, 1,024 k-points): 65 s on 4 vCPUs (Intel Xeon).", "r²SCAN single point (8 atoms, 480 k-points): 51 s on 4 vCPUs (AMD EPYC).", "Together these used 28 vCPU-minutes."]}}